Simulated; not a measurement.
{"formula": "Na2UO4", "space_group": "Pccn", "property": "electric field gradients and quadrupole couplings", "method": {"name": "r²SCAN", "program": "dft", "known_error": "In our tests on 74 crystals, 83 quadrupole couplings of various elements lay typically 10% from the measured ones, and within 25% four times in five, though small ones can be far off."}, "notes": ["The gradients are for atoms at rest. Vzz is the tensor's principal value of largest size. A coupling is the size of eQVzz/h, for the isotope's tabulated quadrupole moment Q (Stone, IAEA, INDC(NDS)-0833, 2021). A site's number counts its element's sites in the structure's order. The gradients are calculated with harder PAW data than usual, which can change the gradients at elements other than U by about a tenth.", "Spin–orbit coupling is left out, which can move the gradients at and beside U. In our tests it moved some heavy elements' by next to nothing, and Bi's in Bi₂Se₃ by over half.", "The remaining notes are on the crystal's structure and ground state.", "A real form can lie above another if it is made at high pressure or temperature. DFT can also misrank two forms, as r²SCAN puts rutile above anatase, and hcp Co above bcc.", "Where empty 5f levels set the gap, that in r²SCAN can be far narrower than a hybrid functional's, and we haven't tested it against measurement.", "With spin–orbit coupling a gap in r²SCAN is usually too narrow, so it needn't be nearer the real one than the gap without."], "caution": "The crystal's structure or ground state is in some doubt; see the notes after the results.", "values": {"sites": {"Na": {"Vzz_1e21_V_per_m2": -1.19, "asymmetry": 0.62, "isotope": "23Na", "quadrupole_coupling_size_MHz": 2.98, "highest_NQR_line_MHz": 1.58}, "U": {"Vzz_1e21_V_per_m2": 44.8, "asymmetry": 0.26, "Vzz_axis": "towards a neighbouring O"}, "O1": {"Vzz_1e21_V_per_m2": 1.25, "asymmetry": 0.32, "isotope": "17O", "quadrupole_coupling_size_MHz": 0.772, "highest_NQR_line_MHz": 0.227}, "O2": {"Vzz_1e21_V_per_m2": -2.42, "asymmetry": 0.51, "isotope": "17O", "quadrupole_coupling_size_MHz": 1.5, "highest_NQR_line_MHz": 0.429}}}, "structure": {"cell": {"a": 5.901, "b": 11.943, "c": 5.905}, "sites": [["Na", "8e", 0.0283, 0.1568, 0.4578], ["U", "4a", 0, 0, 0], ["O", "8e", 0.0716, 0.1556, 0.0337], ["O", "8e", 0.1847, 0.5303, 0.8119]], "relaxed_in": "r²SCAN", "starting_structure": "a measured one from the Crystallography Open Database"}, "ground_state": {"method": "r²SCAN", "program": "dft", "energy_above_hull_meV_per_atom": 37, "magnetic_order": "none"}, "notes_on_the_results": {"notes": ["The remaining notes are on the crystal's structure and ground state.", "The crystal lies 37 meV per atom above another structure of this formula, one from the Materials Project in space group Pbam."]}, "run_times": {"this_property": ["r²SCAN single point with electric field gradients (28 atoms, 100 k-points, 800 eV cutoff): 54 s on 16 vCPUs (AMD EPYC)."]}}